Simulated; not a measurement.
{"formula": "Zr3Ni4As4", "space_group": "I-42m", "property": "relaxed structure and formation energy", "method": {"name": "r²SCAN", "program": "dft", "known_error": "On compounds other than oxides and halides in our tests, it missed measured formation enthalpies by 0.06 eV per atom and volumes by 1.6% on average. Its competing phases and elements may have used any of our builds. Put on one zero, their energies agreed within 0.13 meV per atom in nine of ten, but about one magnetic run in fifty ended in another state."}, "notes": ["A learned potential took the relaxation's first steps, and DFT finished it. No distortion of lower symmetry was looked for, except any that an order of spins or orbitals brings, so the crystal may be unstable against one.", "The hull is built from a list of measured and predicted phases of these elements, in the same method. Most of those were relaxed by a learned potential and then loosely by DFT, which in a few left the potential's cell as it was.", "In our tests the cohesive energies of 22 transition metals missed by 0.4 eV per atom on average, and a compound carries its elements' errors in proportion.", "A label such as Zr1 counts that element's sites, in the structure's order.", "The formation energy is relative to ω-Zr (lower in r²SCAN than its usual form), ferromagnetic fcc Ni and black As (not its usual form)."], "caution": "Some of these results are doubtful; see the notes after them.", "values": {"formation_energy_eV_per_atom": -0.818, "energy_above_hull_meV_per_atom": 73, "cohesive_energy_eV_per_atom": 5.11, "band_gap_eV": 0.68, "gap_is_direct": false, "least_direct_gap_eV": 0.98, "density_g_per_cm3": 7.01, "volume_Å3_per_atom": 17.41, "magnetic_order": "none", "dimensions_of_bonding": 3, "is_polar": false, "nearest_neighbours_Å": {"Ni–As": 2.45, "Zr–Ni": 2.5}, "neighbours": {"Zr1": "4 Ni at 2.50 Å and 6 As (4 at 2.89 and 2 at 2.94 Å)", "Zr2": "4 Ni at 2.50 Å and 6 As (2 at 2.86 and 4 at 2.89 Å)", "Ni": "4 As (1 at 2.45, 2 at 2.50 and 1 at 2.55 Å) and 3 Zr at 2.50 Å [NiAs₄ tetrahedron]", "As1": "4 Ni at 2.50 Å and 4 Zr (2 at 2.86 and 2 at 2.89 Å)", "As2": "4 Ni (2 at 2.45 and 2 at 2.55 Å) and 5 Zr (4 at 2.89 and 1 at 2.94 Å)"}, "lowest_mixture_of_other_formulas": [{"formula": "Zr2Ni3As3", "space_group": "Pnma", "share_of_atoms": 0.623, "formation_energy_eV_per_atom": -0.861, "structure_is_from": "OQMD"}, {"formula": "Zr2NiAs2", "space_group": "P6_3/mmc", "share_of_atoms": 0.195, "formation_energy_eV_per_atom": -1.142, "structure_is_from": "the Materials Project"}, {"formula": "Zr3Ni7As4", "space_group": "C2/m", "share_of_atoms": 0.182, "formation_energy_eV_per_atom": -0.725, "structure_is_by_analogy": true}], "energy_above_that_mixture_meV_per_atom": 73}, "structure": {"cell": {"a": 5.784, "c": 11.452}, "sites": [["Zr", "2a", 0, 0, 0], ["Zr", "4d", 0, 0.5, 0.25], ["Ni", "8i", 0.2493, 0.2493, 0.3751], ["As", "4c", 0, 0.5, 0], ["As", "4e", 0, 0, 0.2567]], "relaxed_in": "r²SCAN", "before_relaxation": {"source": "a calculated one from the Open Quantum Materials Database", "space_group": "I-42m", "cell": {"a": 5.827, "c": 11.537}, "sites": [["Zr", "2a", 0, 0, 0], ["Zr", "4d", 0, 0.5, 0.25], ["Ni", "8i", 0.2473, 0.2473, 0.3763], ["As", "4c", 0, 0.5, 0], ["As", "4e", 0, 0, 0.2562]]}}, "notes_on_the_results": {"notes": ["With a gap as narrow as this crystal's, r²SCAN can put the wrong valley lowest, as it does in Ge.", "Through its 6 As, Zr1 shares faces with 4 Ni, edges with 8 Zr, and corners with 4 Zr (Zr–As–Zr 180°) and 12 Ni. Through its 6 As, Zr2 shares faces with 4 Ni, edges with 8 Zr, and corners with 6 Zr (Zr–As–Zr 177 to 180°) and 12 Ni. Through its 4 As, Ni shares faces with 3 Zr, and corners with 9 Zr and 12 Ni (Ni–As–Ni 107 to 113°).", "Another structure of this formula, one from OQMD in space group Pm, lies 33 meV per atom below the crystal. That structure has a formation energy of −0.851 eV per atom and 16.1 Å³ per atom, and is listed with 11 atoms in its primitive cell. On its own mesh of k-points, that structure's gap is zero in r²SCAN.", "No moments survive from a start with parallel spins.", "The band gap is indirect, from Γ to the zone-boundary point k = (0, 0, 1). The least direct gap lies at a point near k = (0.07, 0.07, 0). Here k is in the reciprocal axes of the conventional cell.", "At its size, the gap in r²SCAN is typically 20 to 40% too narrow, by our tests, and can be under half the real one."]}, "run_times": {"relaxation_and_ground_state": ["The learned potential PET-OMat, first guess at the structure, which DFT may not use (11 atoms): 12 s on 4 vCPUs (AMD EPYC).", "r²SCAN single point, 3 runs (11 atoms): from 17 s (200 k-points) to 21 s (75 k-points, spin-polarised) on 4 vCPUs (AMD EPYC), summing to 56 s.", "r²SCAN relaxation (11 atoms, 5×5×5 k-mesh, 5 steps): 22 s on 4 vCPUs (AMD EPYC).", "r²SCAN single point with band energies, 2 runs (11 atoms, 147 k-points): 20 s (bands at 27 k-points) and 29 s (bands at 70 k-points) on 4 vCPUs (AMD EPYC).", "Together these used 9.3 vCPU-minutes."]}}